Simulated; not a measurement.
{"formula": "Ca2SiS4", "space_group": "Pnma", "property": "point defect", "of": {"defect": "Li on Ca's site", "site": ["Ca", "4a", 0, 0, 0]}, "method": {"name": "HSE06 supercell at one k-point, with the atoms held where r²SCAN left them after a search in PBEsol, and corrected for its size", "program": "VASP 6.6.1, with our DFT code for the band gap and the permittivities, and pydefect 0.10.1 for the correction", "known_error": "Only two deep acceptors' levels were checked, which were 0.06 and 0.13 eV deeper than measured; it binds localised holes less deeply than our study in r²SCAN, by up to 2 eV in the widest gaps."}, "notes": ["The remaining notes are on the crystal's structure and ground state.", "The gap in r²SCAN is typically 20 to 30% too narrow, by our tests."], "caution": "Some of these results are doubtful; see the notes after them.", "structure": {"cell": {"a": 13.585, "b": 8.19, "c": 6.218}, "sites": [["Ca", "4a", 0, 0, 0], ["Ca", "4c", 0.227, 0.25, 0.4828], ["Si", "4c", 0.4067, 0.25, 0.9055], ["S", "4c", 0.0532, 0.25, 0.7223], ["S", "4c", 0.4074, 0.25, 0.2455], ["S", "8d", 0.167, 0.5438, 0.2688]], "relaxed_in": "r²SCAN", "starting_structure": "a calculated one from the Materials Project"}, "values": {"stable_charges": null, "transition_levels": null}, "ground_state": {"method": "r²SCAN", "program": "our DFT code", "energy_above_hull_meV_per_atom": 0, "magnetic_order": "none"}, "notes_on_the_results": {"notes": ["Charges from +3 to −1 were calculated, in a supercell of 56 atoms whose images lie 10.3 Å apart. There, at one mean-value k-point, away from Γ, VASP relaxed 16 defect structures with PBEsol, and then, with r²SCAN, the best at each charge that the defect held. A relaxation stops, often at its first step in the second functional, once it is predicted to gain under 4 meV more in the first or 8 meV in the second, and that gain is counted. One that runs out of steps may have up to 50 meV left. The size correction (after Kumagai and Oba) uses a static permittivity of 7.5 to 8.0 by axis. Of two sites it is on the one that is lowest at a charge of −1, by 0.03 eV in PBEsol. Its other charges were started only there, and on another site its levels may differ.", "VASP then ran HSE06 on four of the defect's structures and on the perfect cell, with the atoms held. Those are the states that were stable in r²SCAN or might become so, and the hybrid hasn't tested any other charge. The valence-band top is the perfect cell's highest level, moved by r²SCAN's step from its k-point to the true top, and the gap of 4.3 eV is HSE06's by our DFT code.", "Its levels in HSE06 aren't settled, since not every run finished soundly.", "Counting from the valence-band top, the study from r²SCAN's energies, in the same gap, has (+1/0) unsettled at 0.12 eV; (0/−1) at 1.10 eV. That study's energy at a charge of 0 isn't plain r²SCAN's, whose self-interaction tends to spread a carrier. The trapped hole's energy is taken from its orbital, as calculated in the same structure without that carrier.", "These further numbers aren't settled. By HSE06's own states, at +1, 0 and −1, the metastable (0/−1) lies 0.68 eV above the valence-band top, and (+1/−1) lies 0.73 eV above the valence-band top.", "The remaining notes are on the crystal's structure and ground state.", "Learned potentials relaxed some other structures of this formula and put them higher, and DFT didn't calculate them, so one may still be lower."]}, "run_times": {"this_property": ["Our DFT code, r²SCAN single point (28 atoms, 18 k-points): 15 s on 4 vCPUs (Intel Xeon 6975P-C).", "Our DFT code, HSE06 single point with band energies (28 atoms, 8 k-points, bands at 1 k-point): 2.2 min on 16 vCPUs (AMD EPYC).", "Our DFT code, r²SCAN single point with band energies (28 atoms, 32 k-points, bands at 4 k-points): 11 s on 16 vCPUs (AMD EPYC).", "Our DFT code, r²SCAN DFPT Γ-point phonons, permittivity and Born charges with their ground state (28 atoms, 18 k-points, further k-points of its own for the field's response): 91 s on 16 vCPUs (AMD EPYC).", "pydefect, finite-size charge corrections, 24 runs: 2 to 3 s each on 4 vCPUs, summing to 52 s.", "Its runs, timed or not, include those on the perfect crystal, and the semilocal search for the defect's structures."]}}